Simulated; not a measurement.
{"film": "amorphous In–Ga–Zn oxide (In:Ga:Zn = 4:2:3)", "defect": "one added H", "series": "Added H atoms in amorphous In–Ga–Zn oxide (In:Ga:Zn = 4:2:3), from site to site", "method": "Plane-wave PAW DFT in our DFT code, at the one k-point (¼, ¼, ¼) and at the film's own fixed lattice. r²SCAN found the structures, with the middle of a smooth cutoff at 330 eV in the searches and then at 540 eV. HSE06, DD-PBE0 and HISS are single points at those structures, at 510 eV. DD-PBE0 has 1/ε∞ = 0.267 of exact exchange, by the film's calculated ε∞, and HISS is a double range-separated hybrid. An even number of electrons was relaxed without spin, and then tested for a lower magnetic state in r²SCAN, but in the hybrids only at saddles with a narrow gap. \"HSE06, relaxed\" is no single point, but has each structure converged again in HSE06. At each charge DFT relaxed starting structures about the site, and for a full shell that stayed there a learned potential proposed more. The lowest form at the site was taken, which needn't be the lowest in the cell. Where hops were searched, it then settled, step by step, into any lower minimum that it reaches with its electrons kept, either over less than 0.2 eV or, if that minimum is no hop away, by a way no higher than its lowest hop. Values are for the settled form unless they say otherwise. H was searched throughout one sphere, of radius 3.5 Å about an O, so its forms lie at different places. At +1 it's a hydroxyl. At −1 it was searched as H⁻ on metal, and separately as a hydroxyl beside two electrons that metals trap within 4.2 Å of the H, and a level takes the lower of those in each method unless it says otherwise. That second search mostly began by drawing two metals together as the O between them made way. It had no learned potential, hops or settling, so how fast its form arises is unknown, and charge 0 wasn't started from it. A hop moves an O or H by over 1.5 Å to another site, or changes what an H is bonded to. It keeps any trapped electrons at every minimum and saddle on its way, and in r²SCAN has a barrier back of at least 0.15 eV. Its barrier is r²SCAN's highest saddle over the start, with no zero-point energy or correction for images. Where it has several, those within 0.1 eV of that one were tested too, and some lower ones, as where its prefactor is large. Its rate adds the waiting time over any of them that lengthens the wait by a quarter or more in some method. An untested one may still be the slowest. A rate is along that one way, and counts no time in any minimum but the start. A hop's end may fall further. A single hop may be undone, so these aren't the activation energies of diffusion. Climbing-image nudged elastic bands (NEBs) ran towards the likeliest neighbouring minima. A saddle was sought at each hump, and any that converged was relaxed down both sides, until saddles, or NEBs with no hump, joined the two ends, or a few rounds had run. The lowest hops found are given, with each sort of end in turn. Rates are from harmonic transition-state theory with quantum modes and no thermal expansion, times Skodje and Truhlar's tunnelling factor for a parabolic barrier. A prefactor is one saddle's rate divided by exp(−barrier/kT), so it includes the zero-point energy, which the barrier leaves out. Every method's rate has r²SCAN's prefactor, in which any other mode within 15 cm⁻¹ of zero counts as 15. The modes are the whole cell's, at the lower cutoff. Structures and charges are r²SCAN's. In, Ga and Zn count as bonded to O within 2.65, 2.35 and 2.5 Å, and to H within 2.45, 2.2 and 2.25. A bond to O is broken or made if it passes that by 0.15 Å on both sides. Coordinates are in Å from the O, the vacant site, the H or the middle of two H.", "film's_making": "The film is modelled by 6 cubic, periodic and stoichiometric cells of 168 atoms, with no surface and no hydrogen of their own. A learned potential cooled each from a melt, at 10 K/ps from 1,900 to 700 K, at no pressure. 2 more of this film's cells were dropped for beginning to crystallise. r²SCAN relaxed the cells to zero pressure, though a cube keeps a shear stress of about 1 GPa, and aged them: it put a vacancy (neutral, and +2) or a proton at each O, or a hydride beside each metal atom, relaxed, undid that and relaxed again, and kept any form that was over 0.04 eV lower with no O–O or metal–metal bond. A wider search can still find lower ones. A sputtered or ALD film isn't made so, and its structure may differ.", "known_errors": "At 34 sites r²SCAN's search was repeated with twice the effort and another seed. Of their 50 lowest barriers, 37 stayed within 0.05 eV. The rest moved by a median of 24%, and three several-fold, mostly as the defect began in another form. At the full cutoff and with opposite finite differences, 12 hops' r²SCAN prefactors moved by 0.08 of a decade (root mean square; 20%), but the harmonic approximation itself wasn't tested. Converged again in cells eight times as large, in r²SCAN at the lower cutoff, 61 barriers moved by 0.10 eV (root mean square; 12% of their mean), and most where the defect rearranges the film widely. Nine more had saddles whose filled level lay over r²SCAN's conduction edge or within 0.3 eV of it, and at least four of those ionised. Even with their electrons kept at the defect, the nine fell by 25% on average (17% in HSE06 at those structures), and two by over 75%. At the same structures, 31 r²SCAN barriers differed in VASP by 0.05 eV (root mean square; 6%). Against the RPA at the same structures, 36 barriers of defects with H were on average 12% lower in r²SCAN, and 7 to 8% in HSE06 and DD-PBE0, while HISS's scattered by 12%. For 24 of bare vacancies, the root mean square difference was 5% in HSE06 and DD-PBE0, 10% in r²SCAN and 14% in HISS. ", "lab_check": "We found no measurement of single hops in a film, or of H⁻'s, so only H⁺'s long-range diffusion was tested. For H⁺ in crystalline In₂O₃, HSE06's diffusivity at 450 °C was 6 times the measured one, within our bar of 30 times, but its activation energy was 44% (0.21 eV) too high, which misses our bar of 25%. In amorphous InGaZnO₄, HSE06's diffusivity (a geometric mean of eight cells) was off from four measured ones by a factor of 12 (from the logarithms' root mean square), within the bar of 30, being about 12 times too low at 100 °C and 19 times too high at 400. Its activation energy was 54% (0.44 eV) over the slope through those four, which misses the bar of 25%, and the other methods' were 46 to 68% over. The search was widened after the first comparison, in which HSE06 had a factor of 14 and 61%. The four are from one study, by way of a later paper's figure, of films rich in H whose ratio we took to be 1:1:1, and don't lie on one line: deuterium's slope up to 200 °C is 0.89 eV, and H's from 300 °C is 1.29. In crystalline ZnO, where we set no bar as measured slopes disagree, HSE06's diffusivity at 300 °C was about 85 times two measured ones, which traps may lower. Models of films' anneals and transistors' drift that were built on like calculations have missed their tests against measurements.", "cell": {"atoms": "In32 Ga16 Zn24 O96", "side_Å": 13.03, "film's_density_g/cm³": 6.04}, "site": "cell 6, site 136, an O that was chosen at random, apart from its cell's others", "charges": [{"charge": "+1", "start": {"hydrogen_is": "a hydroxyl", "hydrogen": [{"nearest_O_Å": 0.982, "next_O_Å": 1.96, "between_those_O_Å": 2.92, "nearest_O's_metals": "Zn at 1.98 Å (4 O), In at 2.17 Å (5 O), In at 2.58 Å (5 O)", "Bader_charge_e": 0.6}]}, "search": "15 relaxations at neighbouring places, 23 NEBs and 24 saddles", "hops": [{"hop": "the proton moves to another O", "saddles_on_the_way": 2, "H_moves_Å": [2.49], "film's_change": {"furthest_move": "Zn by 1.12 Å", "move_over_0.5_Å": "1 Zn and 3 O", "bonds_broken": "3 Zn–O", "bonds_made": "1 In–O, 1 Ga–O and 2 Zn–O"}, "saddle": {"its_unstable_mode_moves_most": "H", "hydrogen": [{"nearest_O_Å": 1.217, "next_O_Å": 1.22, "between_those_O_Å": 2.4, "nearest_O's_metals": "Zn at 1.96 Å (4 O), In at 2.13 Å (5 O), In at 2.37 Å (6 O)", "Bader_charge_e": 0.62}], "atoms_within_3.5_Å_of_the_moving_H_xyz": "H 0.00 0.00 0.00; O -0.56 -0.81 0.72; O 0.59 0.47 -0.95; In -0.31 -1.54 -1.52; Zn 0.57 -0.56 2.30; In 0.54 2.56 -1.14; O -2.23 -0.90 -1.74; O 1.38 -2.62 -0.70; In -2.10 -1.98 1.62; In 2.36 0.25 -2.35; O 2.30 -1.43 2.04", "imaginary_wavenumber_cm⁻¹": 910}, "end": {"hydrogen_is": "a hydroxyl", "hydrogen": [{"nearest_O_Å": 0.973, "next_O_Å": 1.99, "between_those_O_Å": 2.67, "nearest_O's_metals": "In at 2.14 Å (5 O), In at 2.30 Å (5 O), In at 2.31 Å (6 O)", "Bader_charge_e": 0.59}]}, "end_over_the_start_eV": {"r²SCAN": 0.49, "HSE06": 0.57, "DD-PBE0": 0.56, "HISS": 0.57, "HSE06, relaxed": 0.58}, "barrier_eV": {"r²SCAN": 0.67, "HSE06": 0.75, "DD-PBE0": 0.76, "HISS": 0.83, "HSE06, relaxed": 0.77}, "barrier's_range_across_methods": {"eV": 0.16, "percent_of_their_mean": 21}, "zero-point_change_eV": -0.16, "rates": {"100 °C": {"prefactor_THz": 900.0, "log10_of_the_rate_per_second": {"r²SCAN": 5.9, "HSE06": 4.8, "DD-PBE0": 4.7, "HISS": 3.7, "HSE06, relaxed": 4.6}, "range_in_decades": 2.1, "H's_rate_over_D's": 3.0}, "250 °C": {"prefactor_THz": 280.0, "log10_of_the_rate_per_second": {"r²SCAN": 8.0, "HSE06": 7.2, "DD-PBE0": 7.1, "HISS": 6.5, "HSE06, relaxed": 7.0}, "range_in_decades": 1.5, "H's_rate_over_D's": 2.4}, "400 °C": {"prefactor_THz": 160.0, "log10_of_the_rate_per_second": {"r²SCAN": 9.2, "HSE06": 8.5, "DD-PBE0": 8.5, "HISS": 8.0, "HSE06, relaxed": 8.4}, "range_in_decades": 1.2, "H's_rate_over_D's": 2.1}}}, {"hop": "the proton moves to another O", "saddles_on_the_way": 2, "H_moves_Å": [2.79], "film's_change": {"furthest_move": "O by 0.52 Å", "move_over_0.5_Å": "1 O", "bonds_broken": "1 Zn–O", "bonds_made": "1 In–O, 1 Ga–O and 1 Zn–O"}, "saddle": {"its_unstable_mode_moves_most": "H", "hydrogen": [{"nearest_O_Å": 1.169, "next_O_Å": 1.28, "between_those_O_Å": 2.44, "nearest_O's_metals": "Ga at 1.90 Å (4 O), In at 2.26 Å (5 O), In at 2.39 Å (6 O)", "Bader_charge_e": 0.61}], "atoms_within_3.5_Å_of_the_moving_H_xyz": "H 0.00 0.00 0.00; O -0.02 -0.79 0.86; O 0.01 0.94 -0.87; Ga -0.92 1.95 0.34; In 1.32 -2.12 -0.38; Ga 1.41 -0.50 2.09; O -2.42 0.97 0.75; In -0.34 0.28 -2.85; O -0.11 2.08 2.02; O -0.17 -2.37 -1.81; In -2.17 -1.15 1.82; O 2.65 -0.90 -1.31; O -2.33 -0.47 -2.37; Ga -1.96 -2.16 -1.68; Zn -3.28 0.09 -0.74; O -2.82 -1.87 -0.05; O 2.32 -1.97 1.50; O 2.48 0.99 2.14", "imaginary_wavenumber_cm⁻¹": 565}, "end": {"hydrogen_is": "a hydroxyl", "hydrogen": [{"nearest_O_Å": 0.966, "next_O_Å": 2.17, "between_those_O_Å": 2.92, "nearest_O's_metals": "Ga at 1.97 Å (5 O), In at 2.33 Å (5 O), In at 2.41 Å (5 O)", "Bader_charge_e": 0.56}]}, "end_over_the_start_eV": {"r²SCAN": 0.51, "HSE06": 0.54, "DD-PBE0": 0.54, "HISS": 0.55, "HSE06, relaxed": 0.55}, "barrier_eV": {"r²SCAN": 0.82, "HSE06": 0.87, "DD-PBE0": 0.87, "HISS": 0.85, "HSE06, relaxed": 0.87}, "barrier's_range_across_methods": {"eV": 0.06, "percent_of_their_mean": 7}, "zero-point_change_eV": -0.08, "rates": {"100 °C": {"prefactor_THz": 25.0, "log10_of_the_rate_per_second": {"r²SCAN": 2.4, "HSE06": 1.7, "DD-PBE0": 1.7, "HISS": 1.9, "HSE06, relaxed": 1.6}, "range_in_decades": 0.8, "H's_rate_over_D's": 3.2}, "250 °C": {"prefactor_THz": 11.0, "log10_of_the_rate_per_second": {"r²SCAN": 5.2, "HSE06": 4.7, "DD-PBE0": 4.7, "HISS": 4.9, "HSE06, relaxed": 4.7}, "range_in_decades": 0.5, "H's_rate_over_D's": 2.4}, "400 °C": {"prefactor_THz": 7.5, "log10_of_the_rate_per_second": {"r²SCAN": 6.8, "HSE06": 6.4, "DD-PBE0": 6.4, "HISS": 6.5, "HSE06, relaxed": 6.3}, "range_in_decades": 0.4, "H's_rate_over_D's": 2.0}}}, {"hop": "the proton moves to another O", "saddles_on_the_way": 2, "H_moves_Å": [3.55], "film's_change": {"furthest_move": "O by 0.68 Å", "move_over_0.5_Å": "3 O", "bonds_made": "1 Ga–O and 1 Zn–O"}, "saddle": {"its_unstable_mode_moves_most": "H", "hydrogen": [{"nearest_O_Å": 1.216, "next_O_Å": 1.27, "between_those_O_Å": 2.42, "nearest_O's_metals": "Zn at 1.98 Å (4 O), In at 2.14 Å (5 O), In at 2.38 Å (5 O)", "Bader_charge_e": 0.59}], "atoms_within_3.5_Å_of_the_moving_H_xyz": "H 0.00 0.00 0.00; O -0.12 0.33 -1.16; O -0.43 -0.36 1.14; In -1.90 -0.70 -0.60; Zn 1.47 1.52 -0.97; Ga -1.57 1.11 1.77; O 2.77 0.17 -0.34; O -1.00 -2.60 -0.53; In -0.27 -2.49 1.68; O -0.22 2.37 1.94; Zn 2.63 -1.07 1.24; O -2.99 0.43 0.75; O 2.05 -2.55 -0.57; O 2.20 2.67 0.41", "imaginary_wavenumber_cm⁻¹": 1123}, "end": {"hydrogen_is": "a hydroxyl", "hydrogen": [{"nearest_O_Å": 0.966, "next_O_Å": 2.59, "between_those_O_Å": 2.92, "nearest_O's_metals": "Ga at 2.04 Å (5 O), In at 2.27 Å (5 O), In at 2.41 Å (6 O)", "Bader_charge_e": 0.55}]}, "end_over_the_start_eV": {"r²SCAN": 0.16, "HSE06": 0.24, "DD-PBE0": 0.24, "HISS": 0.25, "HSE06, relaxed": 0.23}, "barrier_eV": {"r²SCAN": 0.84, "HSE06": 0.92, "DD-PBE0": 0.93, "HISS": 1.02, "HSE06, relaxed": 0.92}, "barrier's_range_across_methods": {"eV": 0.18, "percent_of_their_mean": 19}, "zero-point_change_eV": -0.14, "other_saddles_that_slow_it": [{"over_r²SCAN's_highest_eV": {"r²SCAN": -0.11, "HSE06": -0.15, "DD-PBE0": -0.16, "HISS": -0.23}, "imaginary_wavenumber_cm⁻¹": 322, "zero-point_change_eV": -0.03, "prefactor_THz": {"100 °C": 15.0, "250 °C": 14.0, "400 °C": 14.0}}], "rates": {"100 °C": {"prefactor_THz": 1100.0, "log10_of_the_rate_per_second": {"r²SCAN": 3.1, "HSE06": 2.4, "DD-PBE0": 2.3, "HISS": 1.2, "HSE06, relaxed": 2.4}, "range_in_decades": 1.8, "H's_rate_over_D's": 2.5}, "250 °C": {"prefactor_THz": 250.0, "log10_of_the_rate_per_second": {"r²SCAN": 5.8, "HSE06": 5.3, "DD-PBE0": 5.2, "HISS": 4.5, "HSE06, relaxed": 5.3}, "range_in_decades": 1.3, "H's_rate_over_D's": 2.0}, "400 °C": {"prefactor_THz": 120.0, "log10_of_the_rate_per_second": {"r²SCAN": 7.4, "HSE06": 7.0, "DD-PBE0": 6.9, "HISS": 6.4, "HSE06, relaxed": 7.0}, "range_in_decades": 1.0, "H's_rate_over_D's": 1.8}}, "notes": ["Its rates, and H's over D's (in r²SCAN), count the other saddle given too, while the barrier and the prefactor beside them are those of r²SCAN's highest alone. A height over it is from single points at both saddles, as the search left them, with spin tested only at a narrow gap. Relaxed HSE06 takes HSE06's."]}]}, {"charge": "−1", "start": {"hydrogen_is": "H on metal", "hydrogen": [{"nearest_O_Å": 2.484, "its_metals": "In at 1.82 Å (4 O), In at 2.02 Å (4 O)", "Bader_charge_e": -0.43}]}, "search": "43 relaxations at neighbouring places, 19 NEBs and 22 saddles", "hops": [{"hop": "H moves among the metals, but ends on the same ones", "saddles_on_the_way": 1, "H_moves_Å": [1.71], "film's_change": {"furthest_move": "O by 1.74 Å", "move_over_0.5_Å": "6 O, 1 In and 2 Zn", "bonds_broken": "2 In–O, 3 Ga–O and 2 Zn–O", "bonds_made": "4 In–O, 1 Ga–O and 2 Zn–O"}, "saddle": {"its_unstable_mode_moves_most": "O", "hydrogen": [{"nearest_O_Å": 2.467, "its_metals": "In at 1.84 Å (4 O), In at 2.01 Å (5 O)", "Bader_charge_e": -0.44}], "moving_O's_metals": "Ga at 1.86 Å (5 O), Ga at 1.97 Å (5 O), In at 2.03 Å (6 O)", "atoms_within_3.5_Å_of_the_moving_O_xyz": "O 0.00 0.00 0.00; Ga -0.89 1.60 -0.32; Ga -1.19 -1.27 -0.92; In 1.86 -0.81 -0.02; O -2.21 0.43 -1.12; Ga -0.56 -1.44 2.18; O -1.81 -1.81 0.80; O 1.24 -1.24 2.05; O 0.30 -2.27 -1.45; O -1.89 1.51 1.32; O 0.30 2.30 -1.62; Zn -3.05 0.02 0.98; O 2.98 0.69 1.05; O 2.40 -0.16 -2.17; O 0.55 2.79 2.01"}, "end": {"hydrogen_is": "H on metal", "hydrogen": [{"nearest_O_Å": 2.493, "its_metals": "In at 1.98 Å (5 O), In at 2.03 Å (5 O)", "Bader_charge_e": -0.47}]}, "end_over_the_start_eV": {"r²SCAN": 0.33, "HSE06": 0.18, "DD-PBE0": 0.16, "HISS": 0.06, "HSE06, relaxed": 0.22}, "barrier_eV": {"r²SCAN": 0.48, "HSE06": 0.32, "DD-PBE0": 0.3, "HISS": 0.17}, "barrier's_range_across_methods": {"eV": 0.31, "percent_of_their_mean": 97}, "notes": ["At the saddle, relaxing in HSE06 led to another structure, with a move of 0.6 Å, so that has no value.", "It has no rates, as the start or the saddle has another imaginary mode, or the saddle none."]}, {"hop": "from H on metal to a hydroxyl", "saddles_on_the_way": 1, "H_moves_Å": [1.54], "film's_change": {"furthest_move": "O by 0.63 Å", "move_over_0.5_Å": "1 O and 1 In", "bonds_broken": "1 In–O", "bonds_made": "1 Zn–O"}, "saddle": {"its_unstable_mode_moves_most": "H", "hydrogen": [{"nearest_O_Å": 1.415, "next_O_Å": 2.83, "between_those_O_Å": 3.71, "nearest_O's_metals": "Ga at 1.84 Å (4 O), Zn at 2.07 Å (4 O), In at 2.23 Å (6 O)", "its_metals": "In at 1.93 Å (3 O)", "Bader_charge_e": -0.01}], "atoms_within_3.5_Å_of_the_moving_H_xyz": "H 0.00 0.00 0.00; O 0.25 1.39 0.12; In -0.08 -1.89 0.40; Ga -1.51 1.80 0.43; In -1.52 -0.22 -1.95; Zn 1.26 1.68 -1.67; O 1.89 -1.77 1.16; O -2.70 0.80 -0.56; Zn 2.88 -0.63 0.02; O -0.06 0.93 -2.81; O -0.82 -2.15 -2.17; O -1.05 -1.86 2.38; O -1.97 1.39 2.18; In 1.66 2.49 1.44; O 2.91 0.60 -1.55", "imaginary_wavenumber_cm⁻¹": 1065}, "end": {"hydrogen_is": "a hydroxyl", "hydrogen": [{"nearest_O_Å": 0.983, "next_O_Å": 2.74, "between_those_O_Å": 3.62, "nearest_O's_metals": "Ga at 1.89 Å (4 O), In at 2.27 Å (6 O), Zn at 2.29 Å (4 O)", "Bader_charge_e": 0.53}], "trapped_electrons": {"of_the_highest_filled_level": "In with 3 O has 21% (and gains 0.79 e), In with 4 O has 8% (and gains 0.26 e)", "closest_of_those_metals": "In–In at 2.98 Å, against 3.30 in the perfect film"}}, "end_over_the_start_eV": {"r²SCAN": 0.04, "HSE06": -0.06, "DD-PBE0": -0.03, "HISS": 0.09, "HSE06, relaxed": -0.03}, "barrier_eV": {"r²SCAN": 0.6, "HSE06": 0.57, "DD-PBE0": 0.6, "HISS": 0.72, "HSE06, relaxed": 0.61}, "barrier's_range_across_methods": {"eV": 0.14, "percent_of_their_mean": 23}, "zero-point_change_eV": -0.06, "rates": {"100 °C": {"prefactor_THz": 200.0, "log10_of_the_rate_per_second": {"r²SCAN": 6.2, "HSE06": 6.6, "DD-PBE0": 6.2, "HISS": 4.6, "HSE06, relaxed": 6.1}, "range_in_decades": 1.9, "H's_rate_over_D's": 2.9}, "250 °C": {"prefactor_THz": 92.0, "log10_of_the_rate_per_second": {"r²SCAN": 8.2, "HSE06": 8.4, "DD-PBE0": 8.2, "HISS": 7.1, "HSE06, relaxed": 8.1}, "range_in_decades": 1.4, "H's_rate_over_D's": 2.0}, "400 °C": {"prefactor_THz": 67.0, "log10_of_the_rate_per_second": {"r²SCAN": 9.3, "HSE06": 9.5, "DD-PBE0": 9.4, "HISS": 8.5, "HSE06, relaxed": 9.3}, "range_in_decades": 1.1, "H's_rate_over_D's": 1.7}}, "notes": ["At the end, in r²SCAN, the highest filled level lies over the conduction edge or within 0.3 eV of it, so in a larger cell the band may take its electrons."]}]}], "note_on_the_runs": "A run of rough relaxations has up to four, with the time of all and the steps of the longest.", "run_times": ["rough r²SCAN relaxations of a search, in our DFT code, 16 runs (169 atoms): 154 to 602 s each on 8 vCPUs (AMD EPYC, Intel Xeon).", "rough r²SCAN bands, with their saddles and descents, in our DFT code, 42 runs (169 atoms): 175 to 2,279 s each on 8 vCPUs (AMD EPYC, Intel Xeon).", "r²SCAN saddle search and single point, in our DFT code, 5 runs (169 atoms): 288 to 318 s each on 8 vCPUs (AMD EPYC).", "single points in HSE06, DD-PBE0, HISS, with the search for lower states, in our DFT code, 10 runs (169 atoms): 38 to 54 s each on one H200.", "HSE06 saddle search and single point, in our DFT code, 4 runs (169 atoms): 30 to 59 s each on one H200.", "r²SCAN relaxation and single point, in our DFT code, 5 runs (169 atoms): 228 to 399 s each on 8 vCPUs (AMD EPYC).", "HSE06 relaxation and single point, in our DFT code, 5 runs (169 atoms): 21 to 38 s each on one H200.", "the whole cell's rough r²SCAN force constants, by finite differences, in our DFT code, 7 runs (169 atoms): 177 to 206 s each on one H200.", "HSE06 saddle search and single point, in our DFT code (169 atoms): 48 s on one H100.", "the whole cell's rough r²SCAN force constants, by finite differences, in our DFT code (169 atoms): 212 s on one H100.", "single points in r²SCAN, HSE06, DD-PBE0, HISS, with the search for lower states, in our DFT code, 2 runs (169 atoms): 42 to 43 s each on one H100."]}